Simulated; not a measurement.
{"film": "MoSi2", "face": "tetragonal MoSi₂(110)", "precursor": "Mo(CO)6", "co_reactants": ["SiH3Cl"], "about": "A calculated cycle of thermal atomic layer deposition (ALD), in growth on one face of the film itself, so it says nothing of nucleation on another material. Its values are calculated, and use a measurement only where they say so. The precursor and the process may never have been tried, and volatility wasn't calculated. * marks an adsorbed species, (g) a gas and (s) a solid. Formulas show which atoms are joined, and no multiple bonds.", "caveat": "In rev-vdW-DF2's tests of this slab with Cl, CO and an adatom, a finer k-mesh than the energies' moved an energy of adsorption by up to 0.005 eV (0.2%), a wider cell (where the site was the same) by 0.007 eV (0.3%), and more held layers by 0.04 eV (2.1%), where the percentages are of those energies' mean size. The film is taken to be this form of the crystal, though it may grow in another, or be amorphous.", "series": ["Thermal ALD on tetragonal MoSi₂(110) with SiH3Cl, in which the metal's precursor changes", "Thermal ALD on tetragonal MoSi₂(110) from Mo(CO)6, in which the co-reactant changes", "Thermal ALD from Mo(CO)6 and SiH3Cl, in which the film or its face changes"], "conditions": "Mo(CO)6 at 10 Pa for 2 s, then SiH3Cl at 100 Pa for 10 s, each followed by 5 s in vacuum.", "method": {"slab": "The slab was cut from the crystal at rev-vdW-DF2's lattice (a = 3.215, c = 7.867 Å), and is 6.8 Å thick, with its lowest 50% of atoms held and Mo and Si outermost. In rev-vdW-DF2 its surface energy is 8% above that of the lowest face that was tried, (112), at chemical potentials midway between those of the film's equilibria with its two neighbouring solids.", "dft": "Plane-wave PAW DFT in our DFT code. Each adsorbed fragment and each step was calculated alone on a slab about 11 to 14 Å wide. Learned potentials proposed poses and paths, and rev-vdW-DF2 gave the structures and the adsorbates' harmonic vibrations. r²SCAN+rVV10, optB88-vdW and RPBE are single points on those. optB88-vdW is close kin to rev-vdW-DF2, so their agreement shows little. RPBE has no dispersion, and can leave a molecule unbound on those structures, which acts as a false barrier to its landing, so its kinetics means little for bulky precursors.", "network": "The steps were listed by rule: the loss of each ligand, the scissions of small fragments, chosen transfers of H and of ligands, and the ways to volatile products. A step outside that list may be faster. A metal complex or silane that any of our cycles doses is taken only in the pose in which it lands, even where a step makes it on the face. Some have a form that is lower by 0.2 to about 2 eV, so such a step can be far too slow. No step here joins C* to C2*, which can matter. ", "rates": "Harmonic transition-state theory, on the adsorbates' own modes less a saddle's lowest, with those under 50 cm⁻¹ raised to that, and ideal gases with their full entropy. There's no tunnelling, and equivalent paths count once. Diffusion and a molecule's landing in its adsorbed state are assumed to have no barrier. An atom joins or leaves a solid, with no barrier, as a bare adatom. On a flat face a lone one usually lies well above the solid, so the last ligand may leave more easily at a real step or island. A metal atom can also do so with one of the face's O, as at a kink, and in a further run with one halogen. Either can give etching, which may or may not be real. Where DFT's layers of a compound film's own elements, or of Al or Zn, gather into islands, atoms also pass straight between those and the solids, which can speed etching as well as growth, though a step's values are a lone adatom's. Other atoms first have to leave theirs.", "simulation": "Our own mean-field rate equations, with 15 sites a nm² and nothing fitted to measurements, ran from the clean face for up to 100 cycles. Residues can go on building up for thousands, so even a growth that isn't marked as still changing may later fall, or stop. By-products never return, one with a metal, Si or B but no C or H leaves no faster than its vapour pressure in that functional allows (where it isn't also a reactant, and the calculated solids and 100 Pa of O2 can make it up; RPBE's is often many powers of ten above the others', and can give false etching), and the face keeps its structure. In a cycle, residues stay on top and block the face, and a solid that their chemical potentials favour is only noted. The precursor was also run by itself, on the steps that all its cycles on this face share, and once more with its metal's carbides, nitrides, oxides and phosphides free to grow and one atomic layer of the film within reach. Any carbon of its own can also become graphite, with no barrier, in a third such run, and in no other. In those three its own O, and its N except on a nitride, are crowded as its other fragments are. No other solid has a surface of its own, so the model can miss the growth of an oxide that ends a real window. The cycles ended sooner only where they repeated exactly, or were very slow to integrate. Any others are marked as still changing if their deposit varied by over 5% plus 0.005 atoms a nm² in the last 30, unless they swing. A swing's mean can depend on the time steps. The metal and each calculated compound of the film's two elements can grow, with no barrier to nucleation or to mixing, though a bare metal atom reaches a compound only through its pure solid, and one atomic layer of the earlier film can react in each cycle, or in the whole of a reactant's run by itself. Many windows rest on that depth. Si or B that nothing takes up stays adsorbed, so its dose limits itself by assumption. Bare foreign adatoms that are under 1e-20 a site name no solid, unless the face also holds islands of them, or bare carbon chains.", "crowding": "A fragment's binding weakens as in DFT's layers of it, or of one with the same two or more atoms other than H, and steeply beyond the densest, which a small cell can make too sharp for a large ligand. Any other, and NH3, is raised by the layer's spreading pressure times its van der Waals footprint, and if it's volatile by at most its binding. Any attraction in DFT's layers is left out, unless single atoms gather into islands. A gas with a calculated vapour pressure counts as volatile above 1e-4 Pa, a sharp switch that can itself start or stop the growth. Only this cycle's own layers lend their curves, so another cycle on this face may crowd the same fragment differently. A molecule that may lie on top of the layer takes almost no room, so one that evaporates slowly can pile up past a layer. A metal complex's saddle is raised as its reactants are, and any other by the mean of its two sides. There are no hydrogen bonds between unlike species, so NH3 and H2O are hindered too much. In 5678 of our rev-vdW-DF2 calculations of a fragment or a saddle in a layer of another, made after this rule was chosen, the mean rise was 0.52 eV, and 0.80 eV by this rule, whose mean error was 0.50 eV (77% of the rises' mean size). 40% of those layers were of O, CO, Cl or F, and 75% on pure metals. A full layer can jam, since a step's products need their whole size in it, which can give a false lack of growth. Growth can be very sensitive to those sizes: making one residue 7% smaller cut one cycle's a hundredfold, and giving fragments that differ only in H their own sizes, in place of one, moved some onsets by over 200 K, in several functionals alike. The model also assumes that H crowds only H, that bare metal atoms crowd only each other, that a co-reactant's own O, N, halogen, Si, B, Al or Zn species crowd only each other (but for O beside a halide or oxide precursor), and that all the rest crowd each other. In DFT's layers those groups do crowd each other. The assumption stands in for a real layer's defects and for reactions on top of it, so the groups' amounts can add up to more than a real face holds. One further run has a single group."}, "checks_against_measurements": ["This model missed our pass mark against published processes (70% of each outcome right, and temperatures within 50 K, better than guessing their median and 75% in order). So did an earlier version, whose cases guided its changes. It ran at its own doses, on flat faces, and is fitted to no case, but wasn't built blind to any. Growth counted, self-limited or not, at any temperature that the paper tried, unless one foreign solid stayed favoured. The figures are rev-vdW-DF2's. Its new cases are too few for a pass. Of 6 processes that grew the metal, it grew it in 3, but all of those are just old cases with one more dose. In 6 that grew an oxide or a nitride, it grew no metal, but nothing else either. For 7 precursors, its temperatures of decomposition were a mean 219 K from the published ones (42% of the absolute temperature; +162 K with its sign), or 120 K (23%; +40 K) if their carbon can become graphite, against 85 K for guessing their median. Many of the published ones are only upper bounds, and one is disputed. On the old cases, which are no test of the changes, it grew the metal in 19 of the 24 that did (RPBE in 4, and rev-vdW-DF2 in 2 if every adsorbate crowds every other), and wrongly in 3 of the 11 that didn't. It was off by 78 K (16%; +58 K) in 18 lowest reported temperatures of growth, against 47 K for guessing, and by 267 K (50%; +255 K) in 8 of decomposition, or 126 K (24%; +37 K) with graphite, against 86 K. Temperatures outside 50 to 650 °C count as those ends, and without graphite 9 of the 15 precursors didn't decompose below 650 °C. Most of the processes that grew the metal burn the ligands of Ru, Rh or Ir, and none confirms the model's growth from a chloride, or of a silicide or an aluminide.", "The model also missed our pass mark on published processes for Co, Cu, Ni, Pt, W and four nitrides, with no silicide or aluminide among them. They were listed beforehand, but the model was then changed after runs on closely related cycles, and a few weren't calculated. In rev-vdW-DF2 it grew the metal in 13 of 15 that did (7 if every adsorbate crowds every other, and 4 in RPBE), though two of those were only a Cu precursor's own decomposition. The count stayed at 13 until more of nitrogen's steps were added, which made it 14, but that came after these results had been seen, so the gain is no test. It grew the metal in just 2 of 12 more that had been set aside as poorer tests. It grew a conducting nitride in 2 of 10 that did, and only from 450 °C. Of 28 that gave an oxide, another nitride or nothing, it wrongly grew the conductor in 11 (4 with that crowding), and nothing in 14. With O₂ or O₃ as the only co-reactant, all 12 processes of Co, Cu, Ni and W really gave oxides, but it gave the metal in 7. It was off by a mean 122 K (23% of the absolute temperature; +89 K with its sign) in 11 lowest reported temperatures of growth, most of all on the nitrides, against 79 K for guessing their median. In 11 temperatures of decomposition, many only bounds and none on Cu or Ni, it was off by 264 K (51%; +264 K), or 135 K (26%; +84 K) with graphite, against 66 K. Those figures count as 650 °C the 2 that didn't grow below that, and the 7 that didn't decompose (1 with graphite).", "Against the tabulated enthalpies of 26 whole reactions of 12 precursors (halides, carbonyls and RuO₄), for each molecule of precursor, the mean absolute error was 1.57 eV (47% of the mean size) in rev-vdW-DF2, 1.59 (47%) in r²SCAN+rVV10, 1.94 (57%) in optB88-vdW and 1.76 (52%) in RPBE. Every one was too far uphill in every method, so the methods' spread doesn't show this error. VASP repeated three of them in all but RPBE, and was a further 0.05 to 0.36 eV uphill (2% to 13% of the error). In rev-vdW-DF2, 93 differences between them of over 0.3 eV (5.1 on average) were 15% off, and 95% had the right sign. So rev-vdW-DF2 missed our pass mark (0.5 eV and 15%). For 3 that burn two precursors' ligands, the mean absolute error was 5.53 eV (8.9% of the mean size) in rev-vdW-DF2, 4.46 (7.1%) in r²SCAN+rVV10, 5.67 (9.1%) in optB88-vdW and 4.88 (7.8%) in RPBE. So rev-vdW-DF2 missed our pass mark (the same).", "Against 15 barriers of small molecules on Ru, Rh, Ir and NiAl, derived from measurements (three are those of functionals that match molecular beams, one of them RPBE), the mean absolute error was 0.41 eV (46% of the mean size) in rev-vdW-DF2, 0.50 (55%) in r²SCAN+rVV10, 0.35 (39%) in optB88-vdW and 0.16 (18%) in RPBE. On average rev-vdW-DF2 put the 7 from the gas 0.56 eV (77%) too low, the 5 splittings on the surface 0.29 eV (31%) too low and the 3 recombinations 0.28 eV (22%) too high. In rev-vdW-DF2, 29 differences between them of over 0.2 eV (0.87 on average) were 58% off, and 86% had the right sign. So rev-vdW-DF2 missed our pass mark (0.2 eV and 25%, with differences under 50% off and 85% right in sign). RPBE met it. Trends between faces are barely tested. No measured case had a halogen, a precursor or a large ligand, or was on Mo or a silicide.", "Against 9 binding energies of H, O and small molecules on Ru, Rh and Ir, derived from measurements, the mean absolute error was 0.33 eV (29% of the mean size) in rev-vdW-DF2, 0.49 (43%) in r²SCAN+rVV10, 0.33 (29%) in optB88-vdW and 0.29 (25%) in RPBE. In rev-vdW-DF2, all of them were too strong. RPBE's error is mostly that of NH₃ and two alkanes, which it binds too weakly or not at all. In rev-vdW-DF2, 7 differences between them of over 0.2 eV (0.61 on average) were 25% off, and 100% had the right sign. So rev-vdW-DF2 missed our pass mark (0.2 eV and 25%, with differences under 50% off and 85% right in sign). Trends between faces are barely tested. No measured case had a halogen, a precursor or a large ligand, or was on Mo or a compound."], "this_network": {"fragments": 61, "steps": {"with a saddle": 81, "with no saddle on their lowest proposed path": 4, "with an estimated top": 2, "dropped, since a fragment of theirs falls apart by itself": 1}, "layers": 16}, "how_steps_are_given": "Each functional's list is the reaction energy and the barrier (electronic, in eV), and log10 of the rate constant per second at 200, 300 and 400 °C. All are for the bare face, and count from reactants that lie apart, so crowding changes them. A rate is the constant times each reactant's coverage, and a landing's is for one site at its dose's pressure. The bonds and the prefactor are rev-vdW-DF2's, and the prefactor goes with the electronic barrier at 300 °C. The lists of fastest steps rank only scissions, chosen transfers and desorption, and not additions or most other reverse steps, which may be faster.", "cycle": {"simulation": "rev-vdW-DF2's at 225 °C", "outcome": "unlimited growth, with solid SiC favoured", "its last cycle's balance for each Mo atom, to two figures, without traces but with side reactions, which an endless supply of gas can make huge": "Mo(CO)6(g) + 4 SiH3Cl(g) → MoSi2(s) + 2 SiCl2(g) + 6 CO(g) + 6 H2(g)", "route": "One closed route along that cycle's net flows, for one unit of MoSi2. Others run beside it, so its net reaction needn't be the balance.", "net": {"reaction": "Mo(CO)6(g) + 4 SiH3Cl(g) → MoSi2(s) + 2 SiCl2(g) + 6 CO(g) + 6 H2(g)", "electronic energy, and free energy at 200, 300 and 400 °C with each gas at 1 bar, in eV": {"rev-vdW-DF2": [5.89, -0.26, -1.41, -2.56], "r²SCAN+rVV10": [6.75, 0.6, -0.55, -1.7], "optB88-vdW": [6.33, 0.18, -0.97, -2.12], "RPBE": [5.71, -0.44, -1.59, -2.74]}, "agreement": "The functionals agree on the sign at 300 °C, where they differ by up to 1.04 eV, or 92% of its mean size.", "by_other_methods": {"about": "Enthalpy at 298 K, partly from measurement. The gases and the solid's free atoms are in each method, in Gaussians, with rev-vdW-DF2's vibrations. The atoms condense by their elements' measured enthalpies of sublimation (CRC Handbook, 2000), and a compound forms from its elements in rev-vdW-DF2. It has no spin–orbit coupling, whose lowering of a heavy atom would put deposition further downhill. No rate or simulation uses it. Against the tabulated enthalpies of 12 reductions of gaseous halides and oxides by H₂, the mean absolute error was 0.46 eV (20% of the mean size) in ωB97M-V, 0.55 (23%) in ωB97M(2) and 0.35 (15%) in CCSD(T). So ωB97M-V missed our pass mark (0.5 eV and 15%). On the 26 reactions by which the slabs' methods were checked, the mean absolute error was 0.72 eV (21% of the mean size) in ωB97M-V, 0.85 (25%) in ωB97M(2) and 0.32 (9.4%) in CCSD(T). On the 3 that burn ligands, the mean absolute error was 1.68 eV (2.7% of the mean size) in ωB97M-V, 1.68 (2.7%) in ωB97M(2) and 0.32 (2.1%) in CCSD(T) (on the 1 that gave a value). No scored case had Rh or Ir.", "enthalpy_at_25_°C_eV": {"CCSD(T)": 3.52, "ωB97M-V": 3.2, "ωB97M(2)": 4.16}}}, "doses": [{"dose": "Mo(CO)6", "sum": "Mo(CO)6(g) + 2 Si* → MoSi2(s) + 6 CO(g)", "steps": [{"step": "Mo(CO)6(g) → Mo(CO)6*", "rev-vdW-DF2": [-1.15, 0.0, 3.7, 3.7, 3.6], "r²SCAN+rVV10": [-1.25, 0.0, 3.7, 3.7, 3.6], "optB88-vdW": [-1.17, 0.0, 3.7, 3.7, 3.6], "RPBE": [0.68, 0.68, -8.6, -7.2, -6.2]}, {"step": "Mo(CO)6* → Mo(CO)5* + CO*", "note": "Its top is the highest of several saddles.", "rev-vdW-DF2": [-2.52, 0.3, 9.4, 10.0, 10.3], "r²SCAN+rVV10": [-2.63, 0.36, 8.8, 9.4, 9.9], "optB88-vdW": [-2.34, 0.33, 9.1, 9.7, 10.1], "RPBE": [-2.19, 0.31, 9.3, 9.8, 10.2], "bonds_at_the_saddle": "Mo–C 2.08 Å", "log10_prefactor": 12.6}, {"step": "Mo(CO)5* → Mo(CO)4* + CO*", "note": "Its lowest proposed path had no saddle. Any further barrier is the height of a pose on that path over the lowest one.", "rev-vdW-DF2": [-1.29, 0.3, 10.5, 11.1, 11.6], "r²SCAN+rVV10": [-1.37, 0.27, 10.9, 11.4, 11.8], "optB88-vdW": [-1.26, 0.23, 11.3, 11.8, 12.1], "RPBE": [-1.1, 0.07, 13.0, 13.1, 13.1], "log10_prefactor": 13.8}, {"step": "Mo(CO)4* → Mo(CO)3* + CO*", "rev-vdW-DF2": [-0.03, 0.22, 11.4, 11.8, 12.1], "r²SCAN+rVV10": [0.01, 0.23, 11.2, 11.7, 12.0], "optB88-vdW": [-0.07, 0.21, 11.5, 11.9, 12.2], "RPBE": [-0.52, 0.0, 13.0, 13.1, 13.1], "bonds_at_the_saddle": "Mo–O 3.09 Å", "log10_prefactor": 13.7}, {"step": "Mo(CO)3* → Mo(CO)2* + CO*", "note": "Its lowest proposed path only rose, with no saddle, so the barrier is a lower bound for that path.", "rev-vdW-DF2": [-0.6, 0.59, 7.7, 8.8, 9.6], "r²SCAN+rVV10": [-0.53, 0.68, 6.8, 8.1, 9.0], "optB88-vdW": [-0.56, 0.56, 8.0, 9.1, 9.8], "RPBE": [-0.49, 0.45, 9.2, 10.0, 10.6], "log10_prefactor": 14.0}, {"step": "Mo(CO)2* → Mo(CO)* + CO*", "rev-vdW-DF2": [0.47, 0.74, 5.1, 6.5, 7.5], "r²SCAN+rVV10": [0.55, 0.77, 4.8, 6.2, 7.3], "optB88-vdW": [0.37, 0.63, 6.3, 7.5, 8.3], "RPBE": [0.43, 0.58, 6.8, 7.9, 8.7], "bonds_at_the_saddle": "Mo–O 2.85 Å", "log10_prefactor": 13.0}, {"step": "Mo(CO)* → Mo* + CO*", "rev-vdW-DF2": [-0.06, 0.05, 12.1, 12.2, 12.3], "r²SCAN+rVV10": [0.02, 0.05, 12.1, 12.3, 12.3], "optB88-vdW": [-0.04, 0.07, 11.9, 12.0, 12.1], "RPBE": [-0.2, 0.0, 12.9, 12.9, 12.8], "bonds_at_the_saddle": "Mo–O 2.88 Å", "log10_prefactor": 12.7}, {"step": "CO* → CO(g)", "times": "6", "rev-vdW-DF2": [2.03, 2.03, -5.3, -1.7, 0.8], "r²SCAN+rVV10": [2.08, 2.08, -5.9, -2.2, 0.4], "optB88-vdW": [1.99, 1.99, -4.8, -1.3, 1.1], "RPBE": [1.62, 1.62, -1.0, 1.9, 3.8], "log10_prefactor": 16.2}, {"step": "Mo* → Mo(s)", "reaction_energy_eV": {"rev-vdW-DF2": -1.89, "r²SCAN+rVV10": -2.04, "optB88-vdW": -1.8, "RPBE": -1.8}}, {"step": "1/2 Mo(s) + Si* → 1/2 MoSi2(s)", "times": "2", "reaction_energy_eV": {"rev-vdW-DF2": -0.36, "r²SCAN+rVV10": -0.43, "optB88-vdW": -0.25, "RPBE": -0.44}}]}, {"dose": "SiH3Cl", "sum": "4 SiH3Cl(g) → 2 SiCl2(g) + 6 H2(g) + 2 Si*", "steps": [{"step": "SiH3Cl(g) → SiH3Cl*", "times": "4", "rev-vdW-DF2": [-1.61, 0.0, 5.0, 5.0, 4.9], "r²SCAN+rVV10": [-1.63, 0.0, 5.0, 5.0, 4.9], "optB88-vdW": [-1.52, 0.0, 5.0, 5.0, 4.9], "RPBE": [-0.71, 0.0, 5.0, 5.0, 4.9]}, {"step": "SiH3Cl* → SiH2Cl* + H*, with no saddle by assumption", "times": "4", "note": "Many starts of SiH3Cl* fell apart as they relaxed on the learned potential PET-MAD, so the simulation lets it split and rejoin with no saddle, beside any path that has one. DFT didn't test that.", "reaction_energy_eV": {"rev-vdW-DF2": 0.14, "r²SCAN+rVV10": 0.14, "optB88-vdW": 0.14, "RPBE": 0.02}}, {"step": "SiH2Cl* → SiHCl* + H*", "times": "4", "rev-vdW-DF2": [-0.11, 0.24, 10.9, 11.3, 11.5], "r²SCAN+rVV10": [-0.18, 0.23, 10.9, 11.3, 11.6], "optB88-vdW": [-0.06, 0.27, 10.6, 11.0, 11.3], "RPBE": [-0.09, 0.32, 10.1, 10.6, 11.0], "bonds_at_the_saddle": "Si–H 2.83 Å", "log10_prefactor": 13.4}, {"step": "SiHCl* → SiCl* + H*", "times": "4", "note": "Its lowest proposed path had no saddle. Any further barrier is the height of a pose on that path over the lowest one.", "rev-vdW-DF2": [0.07, 0.07, 13.0, 13.1, 13.1], "r²SCAN+rVV10": [0.12, 0.12, 12.8, 13.0, 13.1], "optB88-vdW": [0.05, 0.05, 13.0, 13.1, 13.1], "RPBE": [0.07, 0.07, 13.0, 13.1, 13.1], "log10_prefactor": 13.7}, {"step": "SiCl* → Cl* + Si*", "times": "2", "rev-vdW-DF2": [-0.42, 0.04, 11.9, 12.0, 12.0], "r²SCAN+rVV10": [-0.35, 0.18, 10.4, 10.7, 11.0], "optB88-vdW": [-0.45, 0.02, 12.1, 12.1, 12.2], "RPBE": [-0.19, 0.29, 9.3, 9.8, 10.2], "bonds_at_the_saddle": "Si–Cl 2.66 Å", "log10_prefactor": 12.3}, {"step": "SiCl* + Cl* → SiCl2*", "times": "2", "rev-vdW-DF2": [0.3, 0.42, 7.6, 8.4, 9.0], "r²SCAN+rVV10": [0.27, 0.44, 7.5, 8.3, 8.9], "optB88-vdW": [0.32, 0.44, 7.5, 8.3, 8.8], "RPBE": [0.35, 0.5, 6.8, 7.7, 8.4], "bonds_at_the_saddle": "Cl–Si 2.73 Å", "log10_prefactor": 12.2}, {"step": "SiCl2* → SiCl2(g)", "times": "2", "rev-vdW-DF2": [2.53, 2.53, -8.9, -4.4, -1.3], "r²SCAN+rVV10": [2.92, 2.92, -13.1, -7.8, -4.2], "optB88-vdW": [2.46, 2.46, -8.2, -3.8, -0.8], "RPBE": [1.74, 1.74, -0.6, 2.5, 4.6], "log10_prefactor": 17.8}, {"step": "2 H* → H2*", "times": "6", "rev-vdW-DF2": [-0.14, 0.15, 11.0, 11.3, 11.5], "r²SCAN+rVV10": [-0.21, 0.1, 11.5, 11.7, 11.8], "optB88-vdW": [-0.1, 0.22, 10.3, 10.7, 11.0], "RPBE": [-0.2, 0.11, 11.4, 11.6, 11.8], "bonds_at_the_saddle": "H–H 1.38 Å", "log10_prefactor": 12.6}, {"step": "H2* → H2(g)", "times": "6", "rev-vdW-DF2": [0.61, 0.61, 8.6, 9.6, 10.3], "r²SCAN+rVV10": [0.69, 0.69, 7.7, 8.9, 9.7], "optB88-vdW": [0.55, 0.55, 9.3, 10.1, 10.7], "RPBE": [0.38, 0.38, 11.1, 11.6, 12.0], "log10_prefactor": 15.0}]}]}, "competing_reactions": {"fastest_steps_of_each_reactant_and_ligand": {"Mo(CO)6*": [{"step": "Mo(CO)6* → Mo(CO)5* + CO*", "values": "as above"}, {"step": "Mo(CO)6* → Mo(CO)6(g)", "rev-vdW-DF2": [1.15, 1.15, 5.8, 7.8, 9.2], "r²SCAN+rVV10": [1.25, 1.25, 4.7, 6.9, 8.5], "optB88-vdW": [1.17, 1.17, 5.6, 7.7, 9.1], "RPBE": [-0.68, 0.0, 13.0, 13.1, 13.1], "log10_prefactor": 17.9}], "SiH3Cl*": [{"step": "SiH3Cl* → SiH2Cl* + H*, with no saddle by assumption", "values": "as above"}, {"step": "SiH3Cl* → SiH2Cl* + H*", "rev-vdW-DF2": [0.14, 0.18, 11.9, 12.1, 12.2], "r²SCAN+rVV10": [0.14, 0.14, 12.5, 12.7, 12.8], "optB88-vdW": [0.14, 0.23, 11.3, 11.6, 11.8], "RPBE": [0.02, 0.11, 12.5, 12.6, 12.7], "bonds_at_the_saddle": "Si–H 2.37 Å", "log10_prefactor": 13.6}, {"step": "SiH3Cl* → SiH3* + Cl*", "rev-vdW-DF2": [-0.11, 0.12, 11.6, 11.8, 11.9], "r²SCAN+rVV10": [-0.1, 0.13, 11.4, 11.6, 11.8], "optB88-vdW": [-0.15, 0.12, 11.6, 11.8, 11.9], "RPBE": [-0.18, 0.13, 11.4, 11.6, 11.8], "bonds_at_the_saddle": "Si–Cl 2.78 Å", "log10_prefactor": 12.8}, {"step": "SiH3Cl* → SiH3Cl(g)", "rev-vdW-DF2": [1.61, 1.61, -0.3, 2.6, 4.6], "r²SCAN+rVV10": [1.63, 1.63, -0.6, 2.4, 4.4], "optB88-vdW": [1.52, 1.52, 0.6, 3.3, 5.2], "RPBE": [0.71, 0.71, 9.3, 10.5, 11.3], "log10_prefactor": 16.7}], "CO*": [{"step": "CO* → CO(g)", "values": "as above"}, {"step": "CO* → C* + O*", "rev-vdW-DF2": [-0.33, 1.7, -5.9, -2.9, -0.7], "r²SCAN+rVV10": [-0.55, 1.69, -5.9, -2.8, -0.7], "optB88-vdW": [-0.36, 1.68, -5.7, -2.7, -0.6], "RPBE": [0.07, 2.04, -9.6, -5.9, -3.3], "bonds_at_the_saddle": "C–O 1.87 Å", "log10_prefactor": 12.0}]}, "the_precursor_alone": {"about": "One dose and purge of the precursor on the clean face at 400 °C, in rev-vdW-DF2's simulation.", "gases_given_off_less_taken_up_per_nm2": {"CO(g)": 820, "Mo(CO)6(g)": -140, "CO2(g)": 0.022}, "left_on_each_nm2": {"C*": 0.12, "O*": 0.1}, "one_of_its_routes": "Mo(CO)6(g) → Mo(s) + 6 CO(g)", "steps": [{"step": "Mo(CO)6(g) → Mo(CO)6*", "values": "as above"}, {"step": "Mo(CO)6* → Mo(CO)5* + CO*", "values": "as above"}, {"step": "Mo(CO)5* → Mo(CO)4* + CO*", "values": "as above"}, {"step": "Mo(CO)4* → Mo(CO)3* + CO*", "values": "as above"}, {"step": "Mo(CO)3* → Mo(CO)2* + CO*", "values": "as above"}, {"step": "Mo(CO)2* → Mo(CO)* + CO*", "values": "as above"}, {"step": "Mo(CO)* → Mo* + CO*", "values": "as above"}, {"step": "CO* → CO(g)", "times": "6", "values": "as above"}, {"step": "Mo* → Mo(s)", "values": "as above"}]}, "by_thermodynamics": {"about": "Each reactant's most favourable overall reaction by itself or with the film, whatever its rate, among the calculated solids and this network's gases, by rev-vdW-DF2's free energy at 300 °C.", "Mo(CO)6": {"reaction": "8/3 MoSi2(s) + Mo(CO)6(g) → 3 SiO2(s) + 11/3 MoC(s) + 7/3 SiC(s)", "electronic energy, and free energy at 200, 300 and 400 °C with each gas at 1 bar, in eV": {"rev-vdW-DF2": [-16.04, -13.98, -13.54, -13.11], "r²SCAN+rVV10": [-17.69, -15.62, -15.19, -14.76], "optB88-vdW": [-17.06, -15.0, -14.56, -14.13], "RPBE": [-11.24, -9.18, -8.74, -8.31]}, "agreement": "The functionals agree on the sign at 300 °C, where they differ by up to 6.45 eV, or 50% of its mean size."}, "SiH3Cl": {"reaction": "SiH3Cl(g) → 3/4 Si(s) + 1/4 SiCl4(g) + 3/2 H2(g)", "electronic energy, and free energy at 200, 300 and 400 °C with each gas at 1 bar, in eV": {"rev-vdW-DF2": [-0.21, -0.53, -0.59, -0.65], "r²SCAN+rVV10": [-0.18, -0.5, -0.56, -0.62], "optB88-vdW": [-0.17, -0.5, -0.56, -0.62], "RPBE": [-0.01, -0.33, -0.39, -0.45]}, "agreement": "The functionals agree on the sign at 300 °C, where they differ by up to 0.20 eV, or 38% of its mean size."}}, "decomposition_in_the_gas": {"method": "Single points in Gaussian bases in our DFT code, on PBE0-D3(BJ) structures, for the single steps that a search with the learned potential OrbMol-v2 found likeliest. Saddles have transition-state theory's rates, and bonds that break without one a ceiling, from rejoining at every collision. The rates are for 10 Pa of the vapour in 100 Pa of N2, and are forward ones alone, so less is lost where the products rejoin. Surfaces, chains and routes of several steps aren't counted, and can be far faster. Against 5 measured rates of silanes' and aluminium alkyls' eliminations at high pressure, the rates were off by a mean factor of 18.1 in ωB97M-V, 19.8 in PBE0-D3(BJ) and 86.0 in r²SCAN-D4. As free-energy barriers, in ωB97M-V, 8 differences between them of over 0.2 eV (0.68 on average) were 29% off, and 100% had the right sign. So ωB97M-V missed our pass mark (tenfold, with differences under 50% off and 85% right in sign). No transition metal's rate was checked, nor the slowing at low pressure. These rates aren't in the simulation.", "Mo(CO)6": {"fastest_at_400_°C": "Mo(CO)6 → Mo(CO)5 + CO", "log10 of a ceiling on the calculated channels' forward rate per second at 200, 300 and 400 °C": {"ωB97M-V": [1.6, 4.4, 5.6], "PBE0-D3(BJ)": [0.0, 3.2, 5.1], "r²SCAN-D4": [0.0, 3.2, 5.1], "ωB97M(2)": [0.3, 3.5, 5.2], "CCSD(T)": [1.2, 4.1, 5.5]}}, "SiH3Cl": {"fastest_at_400_°C": "SiH3Cl → SiHCl + H2", "log10 of the calculated channels' forward rate per second at 200, 300 and 400 °C": {"ωB97M-V": [-16.1, -11.2, -7.7], "PBE0-D3(BJ)": [-14.9, -10.2, -6.9], "r²SCAN-D4": [-14.4, -9.8, -6.6], "ωB97M(2)": [-17.2, -12.1, -8.5], "CCSD(T)": [-16.5, -11.5, -8.0]}}}}, "simulated_growth": {"about": "Simulated every 25 °C. Growth is the metal's atoms a nm² in the last cycle, and counts from 0.15. It's unlimited, as in chemical vapour deposition, if it's over 30 or if a dose of the precursor by itself still deposits over a quarter as much after 200 to 1,900 s of it, on the shared steps, which lack any traps or routes that this cycle's add. That deposit may then still be changing, by tenfold or more. What one reactant deposits otherwise is named at about that share, and etching is a net loss of the metal. Such rates assume an endless supply of gas. Self-limited growth needn't be saturated, since the cycle may clear the residues that stop a reactant by itself. A window is where growth is self-limited, the metal's share of the deposit is within 9 at.% of the film's, the precursor doesn't go on depositing with its residues, and no foreign solid is named. One is named only if it's favoured at the end of every dose (in unlimited growth, of the precursor's), among the elements and the incomplete set of compounds, nearly all binary, that were calculated. The face also has to hold over one atom a nm² of each of its foreign elements, even if only in whole ligands, so a solid may be favoured within a window too. Of several, the one that gains most for each of its atoms is named, though another may be more stable. All four functionals put every checked deposition from a halide, a carbonyl or RuO4 too far uphill, by about half of its enthalpy's mean size, so a lack of growth, or etching, may be false even where they agree.", "doubt": "Any metal from the precursor by itself grows at this compound face's rates, though it would soon cover the face, so such growth may be false. The precursor's carbon has no sink in the model's main runs, so any that stays shuts the face, and limits the growth by assumption. A lack of deposition by the precursor alone, or a window's upper end, is therefore no sign that it's stable. In the other limit, if its carbon can also become graphite with no barrier, which may be too easy, the precursor alone first goes on depositing at 225 °C in rev-vdW-DF2. Only bare C atoms and chains become graphite, so any other fragments can jam the face, and delay that by over 100 K. Growth counts as self-limited at 400 °C in r²SCAN+rVV10, though it's unlimited at a lower temperature. Only thresholds tell the two apart, so it may still rise in step with the dose. In rev-vdW-DF2 at 400 °C a dose converts or removes nearly all of the main solid in the one layer within reach, so with a deeper reach it might go on.", "rev-vdW-DF2": {"outcomes": {"50 to 200 °C": "no growth of MoSi2, with solid SiC favoured", "225 to 250 °C": "unlimited growth, with solid SiC favoured", "275 to 300 °C": "unlimited growth, with solid C favoured", "325 to 375 °C": "unlimited growth, with solid C favoured; the precursor by itself deposits more if its residues can form Mo2C", "400 to 425 °C": "unlimited growth, with solid C favoured; a dose converts or removes nearly all of the main solid within reach, so the amounts may depend on that assumed depth; the precursor by itself deposits more if its residues can form Mo2C", "450 °C": "unlimited growth, with solid C favoured; the precursor by itself deposits more if its residues can form Mo2C", "475 to 650 °C": "unlimited growth, with solid C favoured; a dose converts or removes nearly all of the main solid within reach, so the amounts may depend on that assumed depth; the precursor by itself deposits more if its residues can form Mo2C"}, "°C": [100, 150, 200, 250, 300, 350, 400], "Mo in a cycle": [0, 0.0072, 0.07, 0.66, 3.8, 16, 50], "Si in a cycle": [0, 0.014, 0.14, 1.3, 7.6, 31, 100], "Mo from the precursor alone, with no sink for its carbon": [0, 0.0069, 0.07, 0.64, 4.3, 15, 13], "the same if its residues can form solids": [0, 0.0069, 0.07, 0.64, 4.9, 29, 140], "Mo from the precursor alone, if its residues can form solids, and its carbon graphite, with no barrier": [0, 0.0069, 0.07, 0.64, 4.9, 29, 140], "still_changing_in_the_last_cycle": "300 to 650 °C", "C left in broken ligands by its first dose": [0, 0, 0, 0, 0.014, 0.12, 0.12], "at_200_°C_where_the_cycles_give_no_growth": {"left_on_each_nm2": {"Si*": 16, "CO*": 5.6}, "most_limiting_step": "CO* → CO(g), in the dose and purge of Mo(CO)6. Its barrier on the bare face is 2.03 eV. Made ten times faster both ways, it raises the growth a few cycles later from 0.07 to 0.27, the most of 16 tried that pile up no residue. Over the last 20 of 200 more cycles the mean growth is 0.27 with that haste, and 0.07 without."}}, "r²SCAN+rVV10": {"outcomes": {"50 °C": "no growth of MoSi2, with solid SiO2 favoured", "75 to 200 °C": "no growth of MoSi2, with solid SiC favoured", "225 °C": "no growth of MoSi2, with solid SiO2 favoured", "250 to 275 °C": "unlimited growth, with solid SiC favoured", "300 °C": "unlimited growth, with solid C favoured", "325 to 375 °C": "unlimited growth, with solid C favoured; the precursor by itself deposits more if its residues can form Mo2C", "425 to 650 °C": "unlimited growth, with solid C favoured; the precursor by itself deposits more if its residues can form Mo2C"}, "°C": [100, 150, 200, 250, 300, 350, 400], "Mo in a cycle": [0, 0, 0.034, 0.34, 2.4, 8.3, 28], "Si in a cycle": [0, 0.0067, 0.069, 0.69, 4.8, 17, 56], "Mo from the precursor alone, with no sink for its carbon": [0, 0, 0.034, 0.33, 2.5, 8.2, 7.0], "the same if its residues can form solids": [0, 0, 0.034, 0.33, 2.7, 17, 81], "Mo from the precursor alone, if its residues can form solids, and its carbon graphite, with no barrier": [0, 0, 0.034, 0.33, 2.7, 17, 81], "still_changing_in_the_last_cycle": "75 and 325 to 650 °C", "C left in broken ligands by its first dose": [0, 0, 0, 0, 0.014, 0.18, 0.25], "at_225_°C_where_the_cycles_give_no_growth": {"left_on_each_nm2": {"Si*": 16, "CO*": 5.6}, "most_limiting_step": "CO* → CO(g), in the dose and purge of Mo(CO)6. Its barrier on the bare face is 2.08 eV. Made ten times faster both ways, it raises the growth a few cycles later from 0.11 to 0.46, the most of 16 tried that pile up no residue. Over the last 20 of 200 more cycles the mean growth is 0.47 with that haste, and 0.11 without."}}, "optB88-vdW": {"outcomes": {"50 to 200 °C": "no growth of MoSi2, with solid SiC favoured", "225 °C": "unlimited growth, with solid SiC favoured", "250 to 275 °C": "unlimited growth, with solid C favoured", "300 to 350 °C": "unlimited growth, with solid C favoured; the precursor by itself deposits more if its residues can form Mo2C", "375 to 650 °C": "unlimited growth, with solid C favoured; a dose converts or removes nearly all of the main solid within reach, so the amounts may depend on that assumed depth; the precursor by itself deposits more if its residues can form Mo2C"}, "°C": [100, 150, 200, 250, 300, 350, 400], "Mo in a cycle": [0, 0.0089, 0.1, 1.0, 5.5, 26, 58], "Si in a cycle": [0, 0.018, 0.2, 2.0, 11, 51, 120], "Mo from the precursor alone, with no sink for its carbon": [0, 0.0085, 0.1, 0.99, 6.3, 24, 12], "the same if its residues can form solids": [0, 0.0085, 0.1, 0.99, 7.7, 44, 210], "Mo from the precursor alone, if its residues can form solids, and its carbon graphite, with no barrier": [0, 0.0085, 0.1, 0.99, 7.7, 44, 210], "still_changing_in_the_last_cycle": "300 to 650 °C", "C left in broken ligands by its first dose": [0, 0, 0, 0, 0.021, 0.094, 0.12], "at_200_°C_where_the_cycles_give_no_growth": {"left_on_each_nm2": {"Si*": 15, "CO*": 5.6}, "most_limiting_step": "CO* → CO(g), in the dose and purge of Mo(CO)6. Its barrier on the bare face is 1.99 eV. Made ten times faster both ways, it raises the growth a few cycles later from 0.1 to 0.42, the most of 17 tried that pile up no residue. Over the last 20 of 200 more cycles the mean growth is 0.42 with that haste, and 0.1 without."}}, "RPBE": {"outcomes": {"50 to 650 °C": "no growth of MoSi2"}, "°C": [100, 150, 200, 250, 300, 350, 400], "Mo in a cycle": [0, 0, 0, 0, 0, 0, 0], "Si in a cycle": [0, 0, 0, 0, 0, 0, 0], "Mo from the precursor alone, with no sink for its carbon": [0, 0, 0, 0, 0, 0, 0], "Mo from the precursor alone, if its residues can form solids, and its carbon graphite, with no barrier": [0, 0, 0, 0, 0, 0, 0], "C left in broken ligands by its first dose": [0, 0, 0, 0, 0, 0, 0], "at_400_°C_where_the_cycles_give_no_growth": {"left_on_each_nm2": {"Si*": 14}, "most_limiting_step": "Mo(CO)6* → Mo(CO)5* + CO*, in the dose and purge of Mo(CO)6. Its barrier on the bare face is 0.31 eV. Made ten times faster both ways, it raises the growth a few cycles later from 2.4e-08 to 2.4e-07, the most of 21 tried that pile up no residue. Over the last 20 of 200 more cycles the mean growth is 2.4e-07 with that haste, and 2.4e-08 without."}}, "rev-vdW-DF2, if every adsorbate crowds every other": {"50 to 300 °C": "no growth of MoSi2", "325 to 650 °C": "no growth of MoSi2; the precursor by itself deposits more if its residues can form Mo2C"}, "rev-vdW-DF2, if a metal atom can join or leave the film with one halogen, as at a kink": {"50 to 200 °C": "no growth of MoSi2, with solid SiC favoured", "225 to 250 °C": "unlimited growth, with solid SiC favoured", "275 to 300 °C": "unlimited growth, with solid C favoured", "325 to 375 °C": "unlimited growth, with solid C favoured; the precursor by itself deposits more if its residues can form Mo2C", "400 to 425 °C": "unlimited growth, with solid C favoured; a dose converts or removes nearly all of the main solid within reach, so the amounts may depend on that assumed depth; the precursor by itself deposits more if its residues can form Mo2C", "450 °C": "unlimited growth, with solid C favoured; the precursor by itself deposits more if its residues can form Mo2C", "475 to 650 °C": "unlimited growth, with solid C favoured; a dose converts or removes nearly all of the main solid within reach, so the amounts may depend on that assumed depth; the precursor by itself deposits more if its residues can form Mo2C"}}, "one_simulated_cycle": {"about": "Cycle 100 of rev-vdW-DF2's simulation at 225 °C, on each nm². Only the largest amounts are given.", "doses": [{"dose": "Mo(CO)6", "gases_given_off_less_taken_up": {"CO(g)": 1.3, "Mo(CO)6(g)": -0.22}, "left_after_its_purge": {"Si*": 15, "CO*": 5.6}, "change_in_solids": {"MoSi2(s)": 0.22}}, {"dose": "SiH3Cl", "gases_given_off_less_taken_up": {"H2(g)": 1.3, "SiH3Cl(g)": -0.88, "SiCl2(g)": 0.44, "CO(g)": 0.014}, "left_after_its_purge": {"Si*": 16, "CO*": 5.5}, "change_in_solids": {}}]}, "simulated_window_up_to_400_°C": {"rev-vdW-DF2": "none", "r²SCAN+rVV10": "none", "optB88-vdW": "none", "RPBE": "none", "agreement": "No functional has one.", "rev-vdW-DF2, if every adsorbate crowds every other": "none", "rev-vdW-DF2, if a metal atom can join or leave the film with one halogen, as at a kink": "none", "self-limited growth, without the window's other conditions": {"rev-vdW-DF2": "none", "r²SCAN+rVV10": "400 °C", "optB88-vdW": "none", "RPBE": "none"}}}